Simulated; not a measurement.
{"formula": "Cu8Ge3", "space_group": "C2/m", "property": "orbital make-up of the electronic states", "method": {"name": "r²SCAN, with Löwdin's projections of the states", "program": "our DFT code", "known_error": "In our tests on 61 crystals, our DFT code and VASP agreed within 0.05 eV on a centre and 1 point on a share nine times in ten, but another choice of orbitals often changes a share by 10 to 60% of itself, and typically moves a centre by 0.1 eV, or by 0.3 for an early metal's d and 0.7 for a metal's p."}, "notes": ["Our DFT code projects the states on free atoms' orbitals, made orthogonal by Löwdin's method, and our own script averages over energy, so counts and shares are approximate.", "A shell's centre is the mean energy of the middle 80% of its filled states, over all its element's atoms, and its marks are the means around their 10% and 90% points. Its count includes its share of the bonds, so a formally empty shell has one too.", "Energies are from the Fermi level, and states are counted down to −12 eV, or −17 for Ge 4s and Ge 4p. A shell may have gaps between its marks, so its centre is a mean and needn't be a level. Weight in a distant band can pull a mark far out, and the centre too.", "Densities of states are of both spins, and are converged to about 5%, except beside narrow peaks and in dips. Those at the Fermi level are averaged over about 0.1 eV, so beside a steep edge they take in its tail.", "The rest of the states lies in shells that aren't named, such as most elements' outer s, or in no orbital, as between the atoms. Most metals' empty p shells aren't projected on, so their neighbours' counts and shares take in part of that weight."], "structure": {"cell": {"a": 8.15, "b": 3.669, "c": 9.516, "beta": 103.62}, "sites": [["Cu", "4i", 0.1742, 0, 0.2702], ["Cu", "4i", 0.2762, 0, 0.9112], ["Cu", "4i", 0.365, 0, 0.5466], ["Cu", "4i", 0.4511, 0, 0.1804], ["Ge", "2a", 0, 0, 0], ["Ge", "4i", 0.103, 0, 0.6457]], "relaxed_in": "r²SCAN", "starting_structure": "a calculated one from the Alexandria database"}, "values": {"filled_shells": {"Cu 3d": {"electrons_per_atom": 9.7, "centre_eV": -3.53, "lower_mark_eV": -4.9, "upper_mark_eV": -2.4}, "Ge 4s": {"electrons_per_atom": 1.6, "centre_eV": -9.09, "lower_mark_eV": -11.7, "upper_mark_eV": -1.7}, "Ge 4p": {"electrons_per_atom": 3.4, "centre_eV": -4.41, "lower_mark_eV": -7.5, "upper_mark_eV": -0.8}}, "states_at_the_fermi_level_per_eV_per_atom": 0.31, "mean_states_per_eV_per_atom_in_ranges_from_the_fermi_level": {"−1.5 to 0 eV": 0.33, "−0.3 to 0 eV": 0.28, "0 to 0.3 eV": 0.3, "0 to 1.5 eV": 0.27}, "shares_at_the_fermi_level_percent": {"Ge 4p": 40, "Cu 3d": 27, "Ge 4s": 9, "the rest": 25}, "states_at_the_fermi_level_per_eV_per_atom_of_its_element": {"Cu 3d": 0.11, "Ge 4s": 0.099, "Ge 4p": 0.46}}, "ground_state": {"method": "r²SCAN", "program": "our DFT code", "energy_above_hull_meV_per_atom": 62, "magnetic_order": "none"}, "notes_on_the_results": {"notes": ["Within 1.5 eV of the Fermi level the density of states, per eV and atom and averaged over about 0.1 eV, is highest (0.41) at −1.45 eV. Within 1.5 eV of the Fermi level it is lowest (0.21) at +1.30 eV."]}, "run_times": {"this_property": ["Our DFT code, r²SCAN single point with density of states (11 atoms, 484 k-points, 2,800-point k-mesh for the density of states): 57 s on 16 vCPUs (AMD EPYC)."]}}